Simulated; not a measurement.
{"formula": "PbVO2(SeO3)F", "space_group": "Pbca", "property": "an insulator's quasiparticle gap, as photoemission measures it", "method": {"name": "G₀W₀, starting from the crystal as relaxed in r²SCAN", "program": "dft", "settings": {"start": "PBE"}, "as_run": ["G₀W₀ from PBE, by the DFT code, on the structure that r²SCAN relaxed in the DFT code, with the screening's full dependence on frequency and without spin–orbit coupling or phonons."], "by_quantity": ["band gap, least direct gap: G₀W₀ from PBE"], "in_general": "One step of many-body perturbation theory corrects a starting functional's band edges for screened exchange and correlation. Excitons, phonons and spin–orbit coupling, which usually lower absorption edges, are left out. Started from r²SCAN it averaged 0.1 eV above 24 simple solids' measured gaps, and started from HSE06 0.3, scattering by 0.2. Those tests extrapolated the basis, where this calculation takes the DFT code's correction for it, and their errors needn't hold where compact d or f levels form a band edge. The DFT code calculates the quasiparticle levels. Our own scripts extrapolate them in k-points, apply the DFT code's correction for the incomplete basis, interpolate the corrections onto the crystal's denser bands, and for heavy atoms may estimate spin–orbit coupling from its effect in r²SCAN.", "caveats": ["One step of GW depends on its start. From PBE it usually leaves gaps too narrow, most with shallow filled d levels, or where it more than doubles PBE's gap."]}, "notes": ["G₀W₀ from PBE, by the DFT code, on the structure that r²SCAN relaxed in the DFT code, with the screening's full dependence on frequency and without spin–orbit coupling or phonons."], "caution": "Some of these results are doubtful; see the notes after them.", "structure": {"cell": {"a": 8.159, "b": 12.974, "c": 9.848}, "sites": [["Pb", "8c", 0.1463, 0.1744, 0.2387], ["V", "8c", 0.0821, 0.5969, 0.9492], ["Se", "8c", 0.1733, 0.5884, 0.5517], ["O", "8c", 0.0463, 0.016, 0.3732], ["O", "8c", 0.1323, 0.6074, 0.3873], ["O", "8c", 0.139, 0.1515, 0.5669], ["O", "8c", 0.1766, 0.6676, 0.8386], ["O", "8c", 0.2313, 0.0409, 0.055], ["F", "8c", 0.0974, 0.7011, 0.0999]], "relaxed_in": "r²SCAN", "starting_structure": "a measured one from the Crystallography Open Database"}, "values": {"band_gap_by_G₀W₀_from_PBE_in_eV": 4.71, "least_direct_gap_by_G₀W₀_from_PBE_in_eV": 4.71, "excess_of_the_least_direct_gap_over_the_band_gap_by_G₀W₀_from_PBE_in_eV": 0}, "notes_on_the_results": {"notes": ["Band gap by G₀W₀: 4.71 eV, direct, at Γ. Other k-points, in another valley or along a flat band, lie so near an edge in energy that whether the gap is direct is too close to tell. Taken at face value, the conduction band is 0.02 eV higher at the zone-boundary point k = (0, 0, 0.5) than at Γ. Here k is in the reciprocal axes of the conventional cell.", "In PBE, G₀W₀'s two edge states lie 2.81 eV apart. With bare exact exchange in place of PBE's exchange and correlation they would lie 14.0 eV apart, so screening takes back 9.3 eV. The quasiparticles' weights Z are 0.75 at the top and 0.72 at the bottom.", "Convergence: 8 k-points, with the screening and the empty bands cut off at 100 eV, give an unconverged 4.95 eV between the final edge states. Extrapolating the mesh, from 4 and 8 points, changes that by 0.00 eV. The DFT code's own correction for the incomplete basis, taken from two further runs on that finer mesh, one without it and one with it and with the program's own choice of bands and screening cutoff, changes those states' separation by −0.23 eV. The numerical error is about ±0.25 eV, mostly from the basis. That error's share from the basis isn't measured for this crystal, but is taken as 40% of the correction, and at least 0.25 eV.", "The compact d levels of V converge very slowly with the basis in GW, so where they form a band edge, the gap rests on the DFT code's correction for that basis, and may be off by a few tenths of an eV. But its accuracy isn't established for V, where the error may be larger. Spin–orbit coupling narrows r²SCAN's gap by 0.04 eV."], "on_the_method": {"caveats": ["The compact d levels of V converge very slowly with the basis in GW, so where they form a band edge, the gap rests on the DFT code's correction for that basis, and may be off by a few tenths of an eV. But its accuracy isn't established for V, where the error may be larger.", "The numerical error is about ±0.25 eV, mostly from the basis. That error's share from the basis isn't measured for this crystal, but is taken as 40% of the correction, and at least 0.25 eV."], "uncertainty_of_the_calculation": {"band gap": "0.25 eV"}}}, "run_times": {"this_calculation": ["G₀W₀@PBE quasiparticle energies with their ground state, 2 runs (72 atoms, 2,687 bands, 100 eV screening cutoff): 24 min (4 k-points) and 45 min (8 k-points) on 60 vCPUs (AMD EPYC).", "G₀W₀@PBE quasiparticle energies without the basis correction, with their ground state (72 atoms, 8 k-points, 2,687 bands, 100 eV screening cutoff): 7.0 min on 60 vCPUs (Intel Xeon).", "G₀W₀@PBE quasiparticle energies with the basis correction, with their ground state (72 atoms, 8 k-points, 1,704 bands, 100 eV screening cutoff): 1.7 min on 60 vCPUs (Intel Xeon).", "r²SCAN single point with band energies, 2 runs (72 atoms, 12 k-points, bands at 1 k-point): 23 s each on 16 vCPUs (Intel Xeon).", "r²SCAN+SOC single point with band energies (72 atoms, 12 k-points, with a search for the band edges over many further k-points): 1.9 min on 16 vCPUs (Intel Xeon).", "Together these used 79 vCPU-hours."]}}